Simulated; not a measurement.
{"formula": "NiAl", "space_group": "Pm-3m", "property": "dilute substitutional solute", "of": {"solute": "As"}, "method": {"name": "r²SCAN supercell, relaxed in a fixed cell and corrected for its strain", "program": "dft", "known_error": "In pure non-magnetic metals, plain r²SCAN missed 22 measured heats of solution by 0.13 eV on average and up to 0.5, 32 changes of volume by 0.6 Å³ and up to 3.8, with transition metals' the worst, and 18 bindings with a vacancy by 0.07 eV and up to 0.2, and all three heats at saturation were 0.3 to 0.7 eV too high; no compound was checked."}, "notes": ["One atom of As took the place of one of Al or Ni in a supercell of 64 atoms that repeats every 9.9 Å, and the atoms were relaxed in the fixed cell. Each of two unlike sites was calculated.", "No site between the atoms was calculated. Each relaxation kept its starting symmetry, so a lower form with less would have been missed. Zero-point motion and the entropy of vibrations are left out."], "caution": "The crystal's structure or ground state is in some doubt; see the notes after the results.", "values": {"replaces": "Al", "heat_of_solution_from_its_element_eV": 0.62, "chemical_potential_of_the_replaced_atom_for_that_heat_from_its_element_eV": -1.14, "heat_of_solution_at_saturation_eV": 1.01, "change_of_volume_Å3_per_solute_atom": 1.6, "strongest_binding_with_a_neighbouring_vacancy_that_is_not_rare_at_that_chemical_potential_eV": 0.23, "that_vacancy_is_of": "Ni"}, "structure": {"cell": {"a": 2.863}, "sites": [["Ni", "1a", 0, 0, 0], ["Al", "1b", 0.5, 0.5, 0.5]], "relaxed_in": "r²SCAN", "starting_structure": "a measured one from the Crystallography Open Database"}, "ground_state": {"method": "r²SCAN", "program": "dft", "energy_above_hull_meV_per_atom": 0, "magnetic_order": "none"}, "notes_on_the_results": {"notes": ["Its heat of solution on Al is 0.62 eV, counted from black As (space group Cmce, not its usual form). That is for the growth of the host that favours the solute most, with a chemical potential, counted from the element at 0 K, of −1.14 eV for Al, in equilibrium with solid Ni₅Al₃ from the Materials Project. It would be 1.97 eV on Ni, in the growth that favours each. So those differences aren't site preferences. In a growth in which the host is poorest in Al, the As prefers the site of Al to that of Ni by 1.97 eV. In a growth in which the host is poorest in Ni, the As prefers the site of Al to that of Ni by 0.73 eV. At saturation the heat on Al is 1.01 eV, with chemical potentials, counted from the elements at 0 K, of −0.25 eV for As and −1.00 eV for Al, in equilibrium with solid AlAs from the Materials Project and solid Ni₁₁As₈ from the Materials Project. The higher that is, the less dissolves.", "Relaxing moves the nearest atoms: 8 Ni by 0.03 Å inwards on average; 6 Al by 0.05 Å outwards on average. By the cell's stress and the host's bulk modulus, each atom of As would swell the crystal by 1.6 Å³, or 13% of a mean atom's volume. No moment was put on the solute.", "Its binding energy with a vacancy of Ni at 2.48 Å is 0.23 eV, so they attract. There the As, which is on Al, moves 0.10 Å towards the empty site. With other neighbours it is 0.45 eV for Al at 2.86 Å. Each is counted from the solute and the vacancy in cells of their own, with every cell corrected for its strain. A lone vacancy takes 0.83 eV on Ni and 1.60 eV on Al, in the growth for which the heat of solution is given. A kind that takes over 0.3 eV more than the cheapest is rare, and its binding doesn't count.", "The remaining notes are on the crystal's structure and ground state.", "Learned potentials relaxed some other structures of this formula and put them higher, and DFT didn't calculate them, so one may still be lower."]}, "run_times": {"this_property": ["Choice of a supercell: 3 s on 16 vCPUs (Intel Xeon).", "r²SCAN single point, 3 runs (2 atoms, 6,912 k-points): 9 to 10 s each on 4 vCPUs (Intel Xeon), summing to 28 s.", "r²SCAN single point, 12 runs: from 23 s (64 atoms, 3×3×3 k-mesh, spin-polarised) to 1.7 min (63 atoms, 6×6×6 k-mesh) on 16 vCPUs, summing to 9.9 min.", "r²SCAN relaxation in a fixed cell, 12 runs (3×3×3 k-mesh): from 10 s (64 atoms, 4 steps) to 66 s (63 atoms, 4 steps) on 16 vCPUs, summing to 5.4 min.", "Together these used 4.1 vCPU-hours.", "Its runs, timed or not, include those on the perfect crystal, but not any shared ones behind its elements' energies and its competing phases."]}}